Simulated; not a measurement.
{"formula": "Y4Ni2Zn5", "space_group": "P2/m", "property": "relaxed structure and formation energy", "method": {"name": "r²SCAN", "program": "dft", "known_error": "On alloys and other crystals with few anions or none in our tests, it missed measured formation enthalpies by 0.05 eV per atom and volumes by 1.5% on average. Its competing phases and elements may have used any of our builds. Put on one zero, their energies agreed within 0.13 meV per atom in nine of ten, but about one magnetic run in fifty ended in another state."}, "notes": ["The hull is built from a list of measured and predicted phases of these elements, in the same method. Most of those were relaxed by a learned potential and then loosely by DFT, which in a few left the potential's cell as it was.", "In our tests the cohesive energies of 22 transition metals missed by 0.4 eV per atom on average, and a compound carries its elements' errors in proportion.", "The states at the Fermi level are averaged over about 0.1 eV.", "A label such as Y1 counts that element's sites, in the structure's order.", "The formation energy is relative to hcp Y (ferromagnetic in r²SCAN, unlike the real metal; the moments lower that metal by about 40 meV per Y atom), ferromagnetic fcc Ni and hcp Zn.", "Our list of phases has no other structure of this formula, so none was compared."], "values": {"formation_energy_eV_per_atom": -0.337, "energy_above_hull_meV_per_atom": 103, "cohesive_energy_eV_per_atom": 3.35, "band_gap_eV": 0.0, "states_at_fermi_level_per_eV_per_atom": 0.7, "unenhanced_sommerfeld_coefficient_mJ_per_K2_per_mol_of_atoms": 1.64, "density_g_per_cm3": 6.04, "volume_Å3_per_atom": 19.98, "magnetic_order": "none", "dimensions_of_bonding": 3, "is_polar": false, "nearest_neighbours_Å": {"Ni–Ni": 2.52, "Zn–Zn": 2.58, "Ni–Zn": 2.62, "Y–Ni": 2.74}, "neighbours": {"Y1": "4 Ni (2 at 2.84 and 2 at 2.85 Å), 6 Zn (2 at 3.09, 2 at 3.13 and 2 at 3.16 Å) and 4 Y (1 at 3.57, 2 at 3.59 and 1 at 3.62 Å)", "Y2": "2 Ni at 2.74 Å, 8 Zn at 3.01 to 3.21 Å and 3 Y (1 at 3.50 and 2 at 3.59 Å)", "Ni": "1 Ni at 2.52 Å, 2 Zn at 2.62 and 2.65 Å and 6 Y (2 at 2.74, 2 at 2.84 and 2 at 2.85 Å)", "Zn1": "4 Zn (2 at 2.58 and 2 at 2.66 Å) and 4 Y at 3.11 Å", "Zn2": "1 Ni at 2.62 Å, 2 Zn at 2.66 and 2.70 Å and 6 Y (2 at 3.01, 2 at 3.13 and 2 at 3.16 Å)", "Zn3": "2 Zn at 2.58 and 2.70 Å, 1 Ni at 2.65 Å and 6 Y (2 at 3.09, 2 at 3.12 and 2 at 3.21 Å)"}, "lowest_mixture_of_other_formulas": [{"formula": "YZn2", "space_group": "Imma", "share_of_atoms": 0.545, "formation_energy_eV_per_atom": -0.453, "structure_is_by_analogy": true}, {"formula": "Y2Ni2Zn", "space_group": "Immm", "share_of_atoms": 0.455, "formation_energy_eV_per_atom": -0.426, "structure_is_by_analogy": true}], "energy_above_that_mixture_meV_per_atom": 103}, "structure": {"cell": {"a": 6.911, "b": 3.587, "c": 8.884, "beta": 93.76}, "sites": [["Y", "2m", 0.253, 0, 0.556], ["Y", "2m", 0.3322, 0, 0.1392], ["Ni", "2n", 0.4378, 0.5, 0.3634], ["Zn", "1b", 0, 0.5, 0], ["Zn", "2n", 0.062, 0.5, 0.299], ["Zn", "2n", 0.2975, 0.5, 0.8396]], "relaxed_in": "r²SCAN", "before_relaxation": {"source": "a guess, made by putting other elements into a known structure and scaling its cell", "space_group": "P2/m", "cell": {"a": 7.262, "b": 3.458, "c": 9.041, "beta": 93.21}, "sites": [["Y", "2m", 0.2769, 0, 0.5641], ["Y", "2m", 0.3241, 0, 0.1574], ["Ni", "2n", 0.4339, 0.5, 0.3725], ["Zn", "1b", 0, 0.5, 0], ["Zn", "2n", 0.0573, 0.5, 0.3319], ["Zn", "2n", 0.3335, 0.5, 0.8552]]}}, "notes_on_the_results": {"notes": ["DFT reaches this structure both by itself and after a learned potential has taken the relaxation's first steps. No distortion of lower symmetry was looked for, except any that an order of spins or orbitals brings, so the crystal may be unstable against one.", "No lower state came from starting with parallel or opposed spins."]}, "run_times": {"relaxation_and_ground_state": ["The learned potential PET-OMat, first guess at the structure, which DFT may not use (11 atoms): 13 s on 4 vCPUs (AMD EPYC).", "r²SCAN single point, 4 runs (11 atoms): from 9 s (144 k-points, light settings) to 23 s (40 k-points, spin-polarised) on 4 vCPUs (AMD EPYC), summing to 65 s.", "r²SCAN single point, 9 runs: from 9 s (11 atoms, 140 k-points, spin-polarised, light settings) to 19 s (22 atoms, 72 k-points, spin-polarised, light settings) on 16 vCPUs (AMD EPYC), summing to 1.9 min.", "r²SCAN relaxation, 3 runs (11 atoms): from 8 s (72 k-points, 5 steps) to 25 s (400 k-points, 4 steps) on 16 vCPUs, summing to 48 s.", "r²SCAN single point with band energies (11 atoms, 216 k-points, bands at 274 k-points): 17 s on 16 vCPUs (AMD EPYC).", "Together these used 53 vCPU-minutes."]}}